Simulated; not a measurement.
{"formula": "Ti8ON3", "space_group": "C2/m", "property": "orbital make-up of the electronic states", "method": {"name": "r²SCAN, with Löwdin's projections of the states", "program": "our DFT code", "known_error": "In our tests on 61 crystals, our DFT code and VASP agreed within 0.05 eV on a centre and 1 point on a share nine times in ten, but another choice of orbitals often changes a share by 10 to 60% of itself, and typically moves a centre by 0.1 eV, or by 0.3 for an early metal's d and 0.7 for a metal's p."}, "notes": ["Our DFT code projects the states on free atoms' orbitals, made orthogonal by Löwdin's method, and our own script averages over energy, so counts and shares are approximate.", "A shell's centre is the mean energy of the middle 80% of its filled states, over all its element's atoms, and its marks are the means around their 10% and 90% points. Its count includes its share of the bonds, so a formally empty shell has one too.", "What a shell has below the lowest energy that is counted, as in the 2s bands of N, O and F, is left out, so its count can be short.", "Energies are from the Fermi level, and states are counted down to −12 eV. A shell may have gaps between its marks, so its centre is a mean and needn't be a level. Weight in a distant band can pull a mark far out, and the centre too.", "Densities of states are of both spins, and are converged to about 5%, except beside narrow peaks and in dips. Those at the Fermi level are averaged over about 0.1 eV, so beside a steep edge they take in its tail.", "The rest of the states lies in shells that aren't named, such as most elements' outer s, or in no orbital, as between the atoms. Most metals' empty p shells aren't projected on, so their neighbours' counts and shares take in part of that weight."], "values": {"filled_shells": {"Ti 3d": {"electrons_per_atom": 2.7, "centre_eV": -1.8, "lower_mark_eV": -5.7, "upper_mark_eV": -0.2}, "O 2p": {"electrons_per_atom": 4.9, "centre_eV": -7.32, "lower_mark_eV": -7.6, "upper_mark_eV": -5.6}, "N 2p": {"electrons_per_atom": 4.2, "centre_eV": -5.19, "lower_mark_eV": -6.2, "upper_mark_eV": -3.8}}, "states_at_the_fermi_level_per_eV_per_atom": 0.86, "mean_states_per_eV_per_atom_in_ranges_from_the_fermi_level": {"−1.5 to 0 eV": 0.88, "−0.3 to 0 eV": 1.0, "0 to 0.3 eV": 0.5, "0 to 1.5 eV": 0.5}, "shares_at_the_fermi_level_percent": {"Ti 3d": 85, "N 2p": 4, "O 2p": 1, "the rest": 10}, "states_at_the_fermi_level_per_eV_per_atom_of_its_element": {"Ti 3d": 1.11, "O 2p": 0.075, "N 2p": 0.12}}, "structure": {"cell": {"a": 9.54, "b": 5.97, "c": 7.042, "beta": 132.74}, "sites": [["Ti", "4i", 0.2097, 0, 0.6662], ["Ti", "4i", 0.2956, 0, 0.3384], ["Ti", "8j", 0.042, 0.2536, 0.8311], ["O", "2a", 0, 0, 0], ["N", "2b", 0, 0.5, 0], ["N", "4f", 0.25, 0.25, 0.5]], "relaxed_in": "r²SCAN", "starting_structure": "a calculated one from the Alexandria database"}, "ground_state": {"method": "r²SCAN", "program": "our DFT code", "energy_above_hull_meV_per_atom": 20, "magnetic_order": "none"}, "notes_on_the_results": {"notes": ["Within 1.5 eV of the Fermi level the density of states, per eV and atom and averaged over about 0.1 eV, is highest (1.35) at −1.05 eV. It stays above half of that from −1.28 to −0.43 eV. Within 1.5 eV of the Fermi level it is lowest (0.27) at +0.55 eV."]}, "run_times": {"this_property": ["Our DFT code, r²SCAN single point with density of states (12 atoms, 8×8×8 k-mesh, 15×15×15 k-mesh for the density of states): 1.7 min on 16 vCPUs (Intel Xeon)."]}}